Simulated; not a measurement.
{"formula": "Ca3As4", "space_group": "Fdd2", "property": "lattice thermal conductivity", "of": {"temperature_K": 600}, "method": {"name": "the phonons' Boltzmann equation with three-phonon, four-phonon and isotope scattering, and wave-like tunnelling between branches, on forces from r²SCAN+rVV10", "program": "The DFT code, phono3py 4.13 and FourPhonon 1.3, with our own scripts for the force constants", "known_error": "In our tests near 300 K, some in PBEsol, crystals that were too anharmonic for this method or had imaginary modes came out at 0.3 to 4 times the measured value."}, "notes": ["An element's sites are numbered in the order in which the structure lists them.", "Wavevectors q are in the reciprocal axes of the conventional cell."], "caution": "Some of these results are doubtful; see the notes after them.", "values": {"conductivity_W_per_m_K": null}, "structure": {"cell": {"a": 14.242, "b": 16.889, "c": 5.686}, "sites": [["Ca", "8a", 0, 0, 0], ["Ca", "16b", 0.0045, 0.1669, 0.4563], ["As", "16b", 0.0831, 0.3312, 0.4636], ["As", "16b", 0.0889, 0.4949, 0.0034]], "relaxed_in": "r²SCAN+rVV10", "starting_structure": "a calculated one, made by putting other elements into a structure from the Materials Project or the Crystallography Open Database and relaxing it with the learned potential PET-OMat"}, "ground_state": {"method": "r²SCAN+rVV10", "program": "dft", "energy_above_hull_meV_per_atom": 3, "magnetic_order": "none"}, "notes_on_the_results": {"notes": ["The conductivity isn't settled, since in displacements as large as thermal motion's at 600 K the cubic forces are 30.1% of the harmonic ones, and we trust force constants of the lattice at rest only up to 30%. Its phonons' widths are on average 4.3% of their frequencies. The fitted force constants give no imaginary phonon.", "The solution itself came to 1.12 W/(m K), as a mean over directions. That and the figures below may be far off, and count as no values. In our tests, crystals that were too anharmonic mostly came out at 0.4 to 0.9 times their measured conductivities, but CuI at 4 times. The force constants were fitted to the forces in 100 randomly displaced supercells, with Born charges found by perturbation theory with r²SCAN.", "By direction, the solution came to 1.23 W/(m K) along a, 1.07 along b and 1.06 along c.", "The heat capacity is 1.67 MJ/(m³ K). In displacements as large as classical thermal motion's, the cubic forces are 30% of the harmonic ones. The strongest bonds set that figure, which says little of a loosely held atom. Over all the modes, most of which carry little heat, the phonons' widths are on average 4.3% of their frequencies. Four-phonon collisions make 8% of the scattering of those that carry the heat.", "Half of the heat is carried by phonons below 39 cm⁻¹, and nine tenths below 82, in a spectrum that reaches 251. Half is carried by free paths of over 17 nm, in modes that hold 0.53% of the heat capacity. Half is carried by phonons that are faster than 2.4 km/s, and half by those that live longer than 6.5 ps. These medians follow whichever modes still carry the heat, so more scattering can raise them.", "By frequency, in steps of 20 cm⁻¹ from zero, the shares of the heat are 14, 37, 27, 11, 3, 2 and 1%, with 4% above 140. By branch, counted from the lowest at each wavevector, the first 6 carry 30, 27, 28, 3, 2 and 1%, and the other 36 together 10%.", "These are the 8 modes with the largest shares of the heat on this mesh of 660 wavevectors, each with its number of equivalent wavevectors, its frequency, speed and lifetime, and their joint share: branch 3 at q = (1/5, 0, 0), ×2, 22 cm⁻¹, 4.6 km/s, 32 ps, 4.0%; branch 2 at q = (0, 0, 1/11), ×2, 14 cm⁻¹, 2.6 km/s, 67 ps, 3.3%; branch 3 at q = (1/5, 1/3, 1/11), ×8, 44 cm⁻¹, 4.2 km/s, 6.5 ps, 2.7%; branch 1 at q = (0, 1/3, 0), ×2, 18 cm⁻¹, 2.6 km/s, 41 ps, 2.6%; branch 3 at q = (0, 1/3, 1/11), ×4, 39 cm⁻¹, 4.3 km/s, 10 ps, 2.6%; branch 3 at q = (1/5, 0, 1/11), ×4, 31 cm⁻¹, 4.2 km/s, 10 ps, 2.2%; branch 1 at q = (1/5, 1/3, 0), ×4, 21 cm⁻¹, 2.5 km/s, 22 ps, 2.0%; branch 2 at q = (1/5, 0, 1/11), ×4, 20 cm⁻¹, 2.7 km/s, 23 ps, 2.0%. The modes nearest Γ also stand for the longer waves that the mesh misses, so their shares, and those of the lowest frequencies, depend on the mesh.", "It would be 7% higher without four-phonon scattering, the same with one isotope of each element, and 1% higher by relaxation times. Tunnelling between modes gives 21% of it, or 0.23 W/(m K), which is left out of the shares of the heat above. Our own correction for the longest sound waves, which phono3py's mesh samples poorly, gives 12% of the conductivity. In grains of 100 nm, whose walls scatter every phonon, it is 0.91 W/(m K), or 81% as much. That includes 0.23 W/(m K) of tunnelling, which was calculated again with the walls' scattering added to the modes' widths. Of the heat in those grains, tunnelling aside, half is carried below 44 cm⁻¹ and nine tenths below 95, and the lowest three branches carry 81%. With tunnelling, the conductivity within such a grain is 1.01 W/(m K) along a, 0.88 along b and 0.85 along c. Tunnelling isn't calculated again for the mean values without four-phonon scattering and with one isotope of each element, but is held at 0.23 W/(m K).", "By the fitted force constants, the lowest optical mode at Γ is 72 cm⁻¹, moving the atoms mostly along c, with 82% of its kinetic energy on As (43% on As1 and 39% on As2) and 18% on Ca (11% on Ca2); and the lowest mode of the waves that double the cell, at the zone-boundary point q = (0, 1, 0), is 46 cm⁻¹, with 79% of its kinetic energy on As (49% on As2 and 31% on As1) and 21% on Ca (13% on Ca2). A mode can be low because its atoms are heavy, so these shares needn't show which atom is held most loosely.", "At 600 K its phonons are strongly damped. Heat then also shifts their frequencies, which is left out, and can change the value by a third or more.", "A separate calculation of its harmonic spectrum, by frozen waves, found no imaginary mode at its own wavevectors.", "The remaining notes are on the crystal's structure and ground state.", "At its size, the gap in r²SCAN+rVV10 is typically 20 to 40% too narrow, by our tests, and can be under half the real one."]}, "run_times": {"this_property": ["Drawing of randomly displaced supercells: 2 s on 4 vCPUs (AMD EPYC).", "r²SCAN+rVV10 single point, 104 runs: from 7 s (42 atoms, 2×2×2 k-mesh) to 44 s (70 atoms, 9 k-points) on 16 vCPUs, summing to 29 min.", "r²SCAN DFPT permittivity and Born charges with their ground state (14 atoms, 81 k-points, 375-point k-mesh for the density and further k-points of its own for the field's response): 3.6 min on 16 vCPUs (Intel Xeon).", "phono3py and FourPhonon, phonon Boltzmann transport with three-phonon scattering and randomly sampled four-phonon processes, after a fit of force constants to given forces (14 atoms, 660 three-phonon q-points): 5.5 min on 16 vCPUs (AMD EPYC).", "Together these used 10 vCPU-hours."]}}